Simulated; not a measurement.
{"formula": "Ag2CuNiF6", "space_group": "P2_1/c", "property": "a calculation that gave no result", "of": {"calculation": "magnetocrystalline anisotropy", "settings": {"functional": "r2SCAN", "self-consistent": false}}, "method": {"name": "magnetocrystalline anisotropy, for the crystal as relaxed in r²SCAN+U (U = 3 eV on Cu and 2.4 eV on Ni)", "program": "dft"}, "notes": ["The remaining notes are on the crystal's structure and ground state.", "In our tests on five chlorides and bromides, the gap in r²SCAN with a U was up to 1.5 eV too narrow. We have tested no fluoride, whose gap may be several eV too narrow.", "r²SCAN+U can choose the wrong magnetic order, or give one to a crystal that really has none.", "Where Cu is beyond divalent, the gap and the moments can be false: r²SCAN with a U gave both to LaCuO₃, whose films are paramagnetic metals (Wang et al., arXiv:2504.07369, 2025)."], "structure": {"cell": {"a": 5.401, "b": 5.411, "c": 9.986, "beta": 123.04}, "sites": [["Ag", "4e", 0.2563, 0.0285, 0.7498], ["Cu", "2a", 0, 0, 0], ["Ni", "2d", 0.5, 0, 0.5], ["F", "4e", 0.2074, 0.0127, 0.2663], ["F", "4e", 0.2218, 0.7041, 0.0295], ["F", "4e", 0.3261, 0.1934, 0.0303]], "relaxed_in": "r²SCAN+U (U = 3 eV on Cu and 2.4 eV on Ni)", "starting_structure": "a calculated one from the Alexandria database"}, "ground_state": {"method": "r²SCAN+U", "program": "dft", "energy_above_hull_meV_per_atom": 4, "magnetic_order": "antiferromagnetic"}, "notes_on_the_results": {"notes": ["The anisotropy is not settled, since the spins' response to spin–orbit coupling comes out unstable. An unstable response may be the method's fault, or the calculated collinear order may be no minimum."]}, "run_times": {"this_calculation": ["r²SCAN single point with force-theorem magnetic anisotropy, stopped by an error, 3 runs (20 atoms, 54 k-points, spin-polarised): 46 to 98 s each on 16 vCPUs (AMD EPYC), summing to 3.4 min."]}}